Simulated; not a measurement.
{"formula": "Au6Zn2Al", "space_group": "C2/m", "property": "relaxed structure and formation energy", "method": {"name": "r²SCAN", "program": "our DFT code", "known_error": "On alloys and other crystals with few anions or none in our tests, it missed measured formation enthalpies by 0.05 eV per atom and volumes by 1.5% on average. Its competing phases and elements may have used any of our builds. Put on one zero, their energies agreed within 0.13 meV per atom in nine of ten, but about one magnetic run in fifty ended in another state."}, "notes": ["The values with spin–orbit coupling rest on a further run, with no atom moved. All the others leave it out. In our tests on six compounds, our DFT code and VASP differed by 0.01 eV per atom on average in the coupling's effect on the formation energy.", "The hull is built from a list of measured and predicted phases of these elements, in the same method. Most of those were relaxed by a learned potential and then loosely by DFT, which in a few left the potential's cell as it was.", "In our tests the cohesive energies of 22 transition metals missed by 0.4 eV per atom on average, and a compound carries its elements' errors in proportion.", "The states at the Fermi level are averaged over about 0.1 eV.", "A label such as Au1 counts that element's sites, in the structure's order.", "The formation energy is relative to fcc Au, hcp Zn and fcc Al.", "Our list of phases has no other structure of this formula, so none was compared."], "caution": "Some of these results are doubtful; see the notes after them.", "values": {"formation_energy_eV_per_atom": -0.205, "energy_above_hull_meV_per_atom": 22, "cohesive_energy_eV_per_atom": 3.21, "band_gap_eV": 0.0, "states_at_fermi_level_per_eV_per_atom": 0.19, "unenhanced_sommerfeld_coefficient_mJ_per_K2_per_mol_of_atoms": 0.46, "density_g_per_cm3": 15.04, "volume_Å3_per_atom": 16.43, "magnetic_order": "none", "formation_energy_with_spin_orbit_eV_per_atom": -0.217, "band_gap_with_spin_orbit_eV": 0.0, "states_at_fermi_level_with_spin_orbit_per_eV_per_atom": 0.2, "dimensions_of_bonding": 3, "is_polar": false, "nearest_neighbours_Å": {"Au–Zn": 2.64, "Au–Al": 2.65}, "neighbours": {"Au1": "1 Zn at 2.64 Å, 3 Al (1 at 2.65 and 2 at 3.19 Å) and 8 Au at 2.81 to 3.02 Å", "Au2": "5 Zn (2 at 2.68, 1 at 2.75 and 2 at 3.06 Å), 1 Al at 2.80 Å and 6 Au at 2.83 to 3.13 Å [cuboctahedron]", "Au3": "2 Al at 2.71 Å, 3 Zn (1 at 2.77 and 2 at 2.87 Å) and 7 Au at 2.86 to 3.13 Å", "Zn": "9 Au at 2.64 to 3.06 Å and 3 Zn (1 at 2.80 and 2 at 2.99 Å) [cuboctahedron]", "Al": "12 Au (8 at 2.65 to 2.80 and 4 at 3.19 Å) [distorted cuboctahedron]"}, "shortest_distances_of_other_pairs_Å": {"Zn–Al": 3.73}, "lowest_mixture_of_other_formulas": [{"formula": "Au5Zn3", "space_group": "Ibam", "share_of_atoms": 0.389, "formation_energy_eV_per_atom": -0.192, "structure_is_from": "the Materials Project"}, {"formula": "Au7Al4", "space_group": "P2_1/m", "share_of_atoms": 0.306, "formation_energy_eV_per_atom": -0.349, "structure_is_from": "our own calculations"}, {"formula": "Au3Zn", "space_group": "Cmce", "share_of_atoms": 0.306, "formation_energy_eV_per_atom": -0.149, "structure_is_from": "the Materials Project"}], "energy_above_that_mixture_meV_per_atom": 22}, "structure": {"cell": {"a": 9.426, "b": 4.155, "c": 9.488, "beta": 127.25}, "sites": [["Au", "4i", 0.1878, 0, 0.876], ["Au", "4i", 0.324, 0, 0.3408], ["Au", "4i", 0.4361, 0, 0.7844], ["Zn", "4i", 0.1127, 0, 0.4502], ["Al", "2a", 0, 0, 0]], "relaxed_in": "r²SCAN", "before_relaxation": {"source": "a calculated one from the Alexandria database", "space_group": "C2/m", "cell": {"a": 9.957, "b": 4.608, "c": 8.306, "beta": 126.55}, "sites": [["Au", "4i", 0.1828, 0, 0.869], ["Au", "4i", 0.3192, 0, 0.3395], ["Au", "4i", 0.4476, 0, 0.7909], ["Zn", "4i", 0.1239, 0, 0.463], ["Al", "2a", 0, 0, 0]]}}, "notes_on_the_results": {"notes": ["DFT reaches this structure both by itself and after a learned potential has taken the relaxation's first steps. No distortion of lower symmetry was looked for, except any that an order of spins or orbitals brings, so the crystal may be unstable against one.", "The crystal's relaxation moved far from the starting structure.", "No lower state came from starting with parallel spins."]}, "run_times": {"relaxation_and_ground_state": ["The learned potential PET-MAD, first guess at the structure, which DFT may not use (9 atoms): 17 s on 4 vCPUs (AMD EPYC).", "Our DFT code, r²SCAN single point, 3 runs (9 atoms): from 11 s (240 k-points, light settings) to 13 s (60 k-points, spin-polarised) on 4 vCPUs (AMD EPYC), summing to 36 s.", "Our DFT code, r²SCAN single point, 3 runs (9 atoms): from 8 s (240 k-points, spin-polarised, light settings) to 12 s (576 k-points) on 16 vCPUs (AMD EPYC), summing to 28 s.", "Our DFT code, r²SCAN relaxation, 4 runs (9 atoms): from 14 s (288 k-points, 5 steps) to 22 s (288 k-points, 9 steps) on 16 vCPUs (AMD EPYC), summing to 66 s.", "Our DFT code, r²SCAN relaxation (9 atoms, 96 k-points, 8 steps): 20 s on 4 vCPUs (AMD EPYC).", "Our DFT code, r²SCAN single point with band energies (9 atoms, 375 k-points, bands at 432 k-points): 15 s on 16 vCPUs (AMD EPYC).", "Our DFT code, r²SCAN single point with density of states (9 atoms, 144 k-points, 1,152-point k-mesh for the density of states): 14 s on 16 vCPUs (AMD EPYC).", "Our DFT code, r²SCAN+SOC single point with density of states (9 atoms, 144 k-points, 1,152-point k-mesh for the density of states): 33 s on 16 vCPUs (AMD EPYC).", "Together these used 46 vCPU-minutes."]}}